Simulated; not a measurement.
{"formula": "C22H34O4", "space_group": "P-1", "property": "spin–orbit splittings at the band edges", "method": {"name": "r²SCAN with spin–orbit coupling", "program": "dft", "known_error": "In our tests on 11 semiconductors with no atom heavier than tellurium, r²SCAN's split-off energies were typically 5% under the measured ones (in Carrier and Wei, arXiv:cond-mat/0403409), while its gaps are usually too narrow, and its spin splittings have had only one test against measurement (Sakano et al., arXiv:1205.3005)."}, "notes": ["The bands, and so the gap, were made self-consistent with spin–orbit coupling, with no atom moved.", "The crystal has an inversion, which with time reversal keeps every level twofold, so no band's spins are split.", "Coordinates of k are in the reciprocal axes of the conventional cell.", "The remaining notes are on the crystal's structure and ground state.", "In a crystal of molecules, the gap in r²SCAN+rVV10 was typically 35 to 45% narrower than by G₀W₀ in our tests."], "structure": {"cell": {"a": 6.697, "b": 8.183, "c": 9.054, "alpha": 70.45, "beta": 80.52, "gamma": 78.24}, "sites": [["C", "2i", 0.0123, 0.0129, 0.2324], ["C", "2i", 0.0383, 0.1711, 0.6908], ["C", "2i", 0.1009, 0.664, 0.8732], ["C", "2i", 0.1708, 0.8373, 0.7755], ["C", "2i", 0.2266, 0.3199, 0.457], ["C", "2i", 0.2337, 0.2057, 0.7329], ["C", "2i", 0.2744, 0.3697, 0.5943], ["C", "2i", 0.3452, 0.878, 0.838], ["C", "2i", 0.4106, 0.0508, 0.7434], ["C", "2i", 0.4346, 0.7712, 0.9645], ["C", "2i", 0.4839, 0.4233, 0.5746], ["H", "2i", 0.0285, 0.353, 0.1766], ["H", "2i", 0.0506, 0.6599, 0.9952], ["H", "2i", 0.0926, 0.736, 0.2784], ["H", "2i", 0.0829, 0.0218, 0.1123], ["H", "2i", 0.1282, 0.0327, 0.2946], ["H", "2i", 0.1343, 0.819, 0.572], ["H", "2i", 0.1714, 0.4342, 0.3603], ["H", "2i", 0.158, 0.4804, 0.6088], ["H", "2i", 0.2247, 0.5543, 0.8725], ["H", "2i", 0.2025, 0.2344, 0.845], ["H", "2i", 0.3603, 0.2431, 0.4102], ["H", "2i", 0.3895, 0.6453, 0.0328], ["H", "2i", 0.3955, 0.6879, 0.4291], ["H", "2i", 0.4693, 0.0467, 0.6241], ["H", "2i", 0.4405, 0.192, -0.0025], ["H", "2i", 0.4636, 0.9283, 0.2057], ["H", "2i", 0.5023, 0.5392, 0.3225], ["O", "2i", 0.0659, 0.2145, 0.5208], ["O", "2i", 0.2487, 0.8308, 0.6202]], "relaxed_in": "r²SCAN+rVV10", "starting_structure": "a measured one from the Crystallography Open Database"}, "values": {"r²SCAN_gap_without_the_coupling_eV": 4.72, "r²SCAN_gap_with_the_coupling_eV": 4.72, "valence_top_at": "zone-boundary point k = (0, 0.5, 0)", "conduction_bottom_at": "zone-boundary point k = (0, 0, 0.5)", "valence_spin_splitting_meV": 0, "valence_spin_splitting_coefficient_α_eV_Å": 0, "conduction_spin_splitting_meV": 0, "conduction_spin_splitting_coefficient_α_eV_Å": 0}, "ground_state": {"method": "r²SCAN+rVV10", "program": "dft", "energy_above_hull_meV_per_atom": 139, "magnetic_order": "none"}, "notes_on_the_results": {"notes": ["Without the coupling, neither edge is a threefold level that lies clear of the other bands, so no split-off energy is given.", "The remaining notes are on the crystal's structure and ground state.", "Its volume ends 6% smaller than in the measured structure from which it began. The calculation leaves out thermal and zero-point expansion."]}, "run_times": {"this_property": ["r²SCAN single point, 2 runs (60 atoms): 7 s (24 k-points) and 11 s (96 k-points) on 16 vCPUs (AMD EPYC).", "r²SCAN single point with band energies, 3 runs (60 atoms, 24 k-points): from 15 s (bands at 58 k-points) to 16 s (bands at 92 k-points) on 16 vCPUs (AMD EPYC), summing to 46 s.", "r²SCAN+SOC single point with band energies (60 atoms, 24 k-points, with a search for the band edges over many further k-points): 21 s on 16 vCPUs (AMD EPYC).", "Together these used 23 vCPU-minutes."]}}